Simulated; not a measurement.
{"formula": "Ag2InGaS4", "space_group": "I-4", "property": "point defect", "of": {"defect": "In vacancy"}, "method": {"name": "HSE06 supercell at one k-point, with the atoms held where r²SCAN left them after a search in PBEsol, and corrected for its size", "program": "VASP 6.6.1, with our DFT code for the band gap and the permittivities, and pydefect 0.10.1 for the correction", "known_error": "This sort of defect wasn't checked systematically, but donors' levels deeper than 0.1 eV were 0.3 eV from measured ones on average, and anion vacancies' 0.5 eV."}, "notes": ["Charges from +3 to −3 were calculated, in a supercell of 48 atoms whose images lie 10.7 Å apart. There, at one mean-value k-point, away from Γ, VASP relaxed 40 defect structures with PBEsol, and then, with r²SCAN, the best at each charge that the defect held. A relaxation stops, often at its first step in the second functional, once it is predicted to gain under 4 meV more in the first or 8 meV in the second, and that gain is counted. One that runs out of steps may have up to 50 meV left. The size correction (after Kumagai and Oba) uses a static permittivity of 9.3 to 9.5 by axis.", "Only the nearest neighbours are listed, so longer bonds may be left out.", "The remaining notes are on the crystal's structure and ground state.", "r²SCAN puts Cu's and Ag's filled d levels too high, so such a compound's gap is typically 0.6 to 1.1 eV too narrow, and can close."], "structure": {"cell": {"a": 5.823, "c": 10.873}, "sites": [["Ag", "2a", 0, 0, 0], ["Ag", "2c", 0, 0.5, 0.25], ["In", "2b", 0, 0, 0.5], ["Ga", "2d", 0, 0.5, 0.75], ["S", "8g", 0.2244, 0.2653, 0.6316]], "relaxed_in": "r²SCAN", "starting_structure": "a calculated one from the Materials Project"}, "values": {"host_band_gap_eV": 1.83, "stable_charges": null, "transition_levels": [{"charges": "+3/+1", "above_valence_band_eV": 0.23, "below_conduction_band_eV": 1.6}, {"charges": "+1/-1", "above_valence_band_eV": null, "below_conduction_band_eV": null}, {"charges": "-1/-3", "above_valence_band_eV": 1.44, "below_conduction_band_eV": 0.39}]}, "ground_state": {"method": "r²SCAN", "program": "our DFT code", "energy_above_hull_meV_per_atom": 0, "magnetic_order": "none"}, "notes_on_the_results": {"notes": ["VASP then ran HSE06 on eight of the defect's structures and on the perfect cell, with the atoms held. Those are the states that were stable in r²SCAN or might become so, and the hybrid hasn't tested any other charge. The valence-band top is the perfect cell's highest level, moved by r²SCAN's step from its k-point to the true top, and the gap of 1.8 eV is HSE06's by our DFT code.", "A hybrid can put a charge's structures and spins in another order than r²SCAN does, and tends to favour bonds between anions. So any other one that r²SCAN had relaxed was to be repeated too, if by r²SCAN's differences of energy it would come within 0.2 eV of being stable in HSE06, or within 0.8 eV where it has more such bonds than r²SCAN's choice. That added one run, at a charge of −1. For the charge of −1, a state with one more such bond and no unpaired electron lies 0.62 eV below the first one that HSE06 ran, and takes its place. r²SCAN had put it 0.08 eV above its own choice.", "The level (+3/+1) lies 0.23 eV above the valence-band top and 1.60 eV below the conduction-band bottom. It takes more than one electron at once (negative U), and there the charge +2 lies 0.19 eV higher. (−1/−3) lies 1.44 eV above the valence-band top and 0.39 eV below the conduction-band bottom. It takes more than one electron at once, but there the charge −2 lies 0.09 eV higher, so near that a negative U isn't shown.", "At a charge of −3, its 4 nearest S (at first 2.48 Å away) move about 0.2 Å inwards. At a charge of −1, one S atom nearby moves 1.0 Å towards the site, and then has 1 S at 2.08 Å and 1 Ga at 2.37 Å, while one other S atom moves 1.0 Å towards the site. At a charge of +1, one S atom nearby moves 2.2 Å, into the empty site, and then has 2 S at 2.05 to 2.13 Å. At a charge of +3, one S atom nearby moves 2.1 Å, into the empty site, and then has 2 S at 1.98 to 2.12 Å, while one other S atom moves 2.1 Å towards the site, and 4 atoms have between them formed 3 S–S bonds of 1.98 to 2.14 Å.", "At a charge of +1, 0, −1, −2 and −3 at least one starting structure didn't settle, or rearranged the whole cell, and is left out. At a charge of −1 or above, the vacancy's holes can bond the anions around it in many ways. So further starting structures brought those anions together, or moved one towards the empty site. The most promising new structures, if any, were also relaxed in r²SCAN, and count where it finds them clearly lower. A still lower one isn't ruled out. That near the valence-band top, and at so high a charge, (+3/+1) may not lie in the gap at all, given the error of the correction for the cell's size.", "The study in r²SCAN has these doubts, which the hybrid hasn't tested. With the Fermi level at the conduction-band bottom, Ag on In's site and a distant vacancy of Ag together may cost less, so there this vacancy may turn into such a pair.", "Separate calculations, on this crystal or similar ones, suggest that, at a charge of 0, −1, −2 or −3, the vacancy may have a lower structure than this search found, in which an atom of another element has left its own site for the empty one. So the values that this is estimated to change most aren't given, and others may be off by some tenths of an eV. The other values and notes are for the structures that were found, which may persist behind a barrier that wasn't calculated."]}, "run_times": {"this_property": ["Our DFT code, r²SCAN single point (8 atoms, 4×4×4 k-mesh): 6 s on 4 vCPUs (AMD EPYC).", "Our DFT code, HSE06 single point (8 atoms, 75 k-points): 30 s on 16 vCPUs (AMD EPYC).", "Our DFT code, r²SCAN single point with band energies (8 atoms, 5×5×5 k-mesh, bands at 4 k-points): 7 s on 4 vCPUs (AMD EPYC).", "Our DFT code, r²SCAN DFPT Γ-point phonons, permittivity and Born charges with their ground state (8 atoms, 128 k-points, 9×9×9 k-mesh for the density and further k-points of its own for the field's response): 80 s on 16 vCPUs (AMD EPYC).", "pydefect, finite-size charge corrections, 61 runs: 2 to 4 s each on 4 vCPUs, summing to 2.5 min.", "Its runs, timed or not, include those on the perfect crystal, and the semilocal search for the defect's structures."]}}